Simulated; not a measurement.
{"formula": "Sn2Se3", "space_group": "Cc", "property": "orbital make-up of the electronic states", "method": {"name": "r²SCAN+rVV10, with Löwdin's projections of the states", "program": "our DFT code", "known_error": "In our tests on 61 crystals, our DFT code and VASP agreed within 0.05 eV on a centre and 1 point on a share nine times in ten, but another choice of orbitals often changes a share by 10 to 60% of itself, and typically moves a centre by 0.1 eV, or by 0.3 for an early metal's d and 0.7 for a metal's p."}, "notes": ["Our DFT code projects the states on free atoms' orbitals, made orthogonal by Löwdin's method, and our own script averages over energy, so counts and shares are approximate.", "A shell's centre is the mean energy of the middle 80% of its filled states, over all its element's atoms, and its marks are the means around their 10% and 90% points. Its count includes its share of the bonds, so a formally empty shell has one too.", "Energies are from the valence-band top, and states are counted down to −17 eV. A shell may have gaps between its marks, so its centre is a mean and needn't be a level. Weight in a distant band can pull a mark far out, and the centre too.", "The shares of the highest filled and the lowest empty state are means over any states that are degenerate with them. Those within 0.3 eV can differ, since a flatter band nearby can outweigh that state.", "The rest of the states lies in shells that aren't named, such as most elements' outer s, or in no orbital, as between the atoms.", "These states are calculated without spin–orbit coupling, which would split Se 4p and Sn 5p."], "caution": "The crystal's structure or ground state is in some doubt; see the notes after the results.", "structure": {"cell": {"a": 7.403, "b": 11.438, "c": 7.873, "beta": 109.79}, "sites": [["Sn", "4a", 0, 0.0203, 0], ["Sn", "4a", 0.0562, 0.3924, 0.0997], ["Se", "4a", 0.2369, -0.026, 0.3203], ["Se", "4a", 0.2689, 0.3539, 0.8898], ["Se", "4a", 0.3139, 0.2902, 0.4459]], "relaxed_in": "r²SCAN+rVV10", "starting_structure": "a calculated one from the Alexandria database"}, "values": {"filled_shells": {"Sn 5s": {"electrons_per_atom": 1.6, "centre_eV": -6.81, "lower_mark_eV": -11.9, "upper_mark_eV": -1.4}, "Sn 5p": {"electrons_per_atom": 1.9, "centre_eV": null, "lower_mark_eV": null, "upper_mark_eV": -1.3}, "Se 4p": {"electrons_per_atom": 4.5, "centre_eV": -2.67, "lower_mark_eV": -5.9, "upper_mark_eV": -0.9}}, "shares_within_0.3_eV_of_the_valence_band_top_percent": {"Se 4p": 60, "Sn 5s": 19, "Sn 5p": 17, "the rest": 3}, "shares_within_0.3_eV_of_the_conduction_band_bottom_percent": {"Se 4p": 42, "Sn 5s": 25, "Sn 5p": 23, "the rest": 10}, "shares_of_the_highest_filled_state_percent": {"Se 4p": 60, "Sn 5s": 20, "Sn 5p": 18, "the rest": 3}, "shares_of_the_lowest_empty_state_percent": {"Se 4p": 36, "Sn 5p": 26, "Sn 5s": 25, "the rest": 12}}, "ground_state": {"method": "r²SCAN+rVV10", "program": "our DFT code", "energy_above_hull_meV_per_atom": 125, "magnetic_order": "none"}, "notes_on_the_results": {"notes": ["Part of Sn 5p lies far down, among the s bands, which pull its lower mark down to −13.2 eV, and can pull its centre too, which comes out at −4.68 eV, so neither is given as a value.", "The remaining notes are on the crystal's structure and ground state.", "The crystal's relaxation moved far from the starting structure.", "The crystal's strongest bonds, judged by their lengths, formed chains before its relaxation, and now form a three-dimensional network.", "Another structure of this formula, one built by analogy with a form of Sn₂S₃, in space group Pnma, lies 119 meV per atom below the crystal.", "At its size, the gap in r²SCAN+rVV10 is typically 20 to 40% too narrow, by our tests, and can be under half the real one."]}, "run_times": {"this_property": ["Our DFT code, r²SCAN+rVV10 single point with density of states (10 atoms, 100 k-points, 800-point k-mesh for the density of states): 74 s on 16 vCPUs (AMD EPYC)."]}}